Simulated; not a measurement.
{"formula": "Ag3Sn", "space_group": "Pmmn", "property": "barrier to an atom's migration", "of": {"atom": "Ag", "mechanism": "vacancy", "path": "the easiest"}, "method": {"name": "r²SCAN in a supercell, on paths from nudged elastic bands in the learned potential PET-MAD", "program": "The DFT code, with UPET 0.3.1 and ASE 3.30 for the paths", "known_error": "For vacancies in eight pure metals in our tests, plain r²SCAN missed measured barriers by 0.12 eV on average."}, "notes": ["The barrier is the least energy, above the lowest form of one isolated vacancy, at which the hops that were found join into an endless path. The energy to make the vacancy, its binding to other defects, and zero-point motion are left out.", "The supercell has 64 atoms and repeats every 11.3 Å, with the crystal's lattice held. The vacancy is neutral, since the crystal is a metal.", "The potential's own values, the neighbours at the saddle and the size corrections come from structures that the learned potential PET-MAD relaxed and DFT didn't. The potential was trained on r²SCAN.", "Each energy has its own size correction, for the strain between the defect and its periodic copies, which the potential finds in a cell of 256 atoms.", "An element's sites are numbered in the order in which the structure lists them.", "Fixed settings of the search for hops, unless a run says otherwise: BFGS relaxes the defect's forms to 0.015 eV/Å or for 150 steps, whichever comes first. A band starts with 5 to 9 images between its ends, and has springs of 1 eV/Å² and the improved tangent. FIRE moves it to 0.3 eV/Å or for 25 steps, and then, with its top image climbing and looser limits for the others, to 0.04 eV/Å or for 80 steps. A band that passes a resting place is split there. A top image that hasn't settled is then moved on its own, by BFGS. A hop is given up if its ends relax to other places, if over 0.12 eV/Å is left on its top image, or if an atom jumps over 2.2 Å between images. In a larger cell BFGS relaxes each form and saddle to 0.01 eV/Å or for 110 steps, with a saddle kept from moving along its band. Any band still running 120 minutes into the search is stopped, and so is any relaxation at 180 minutes.", "Fixed settings of DFT's correction of a hop: it takes up to 10 quasi-Newton steps, which start from the potential's force constants and move no atom over 0.2 Å. They end once the next is predicted to change the energy by under 0.02 eV, or 0.06 after the last that is allowed, and that change is added. A saddle whose first forces reach 0.15 eV/Å (rms) is also tested by a step off it, if any step is left.", "The values leave out spin–orbit coupling.", "The remaining notes are on the crystal's structure and ground state.", "r²SCAN puts grey tin, the reference for Sn, about 0.1 eV per atom too far below white tin, the metal (against the real difference in Mehl et al., arXiv:2010.07168). So a metal's formation energy can be about 0.1 eV too high for each Sn atom, as our fit to measured intermetallics also finds, with a wide scatter. That changes its energy above the hull only where elemental Sn is a competing phase."], "caution": "Some of these results are doubtful; see the notes after them.", "structure": {"origin_choice": 2, "cell": {"a": 4.801, "b": 6.005, "c": 5.219}, "sites": [["Ag", "2a", 0.25, 0.25, 0.1731], ["Ag", "4e", 0.25, 0.0004, 0.6623], ["Sn", "2b", 0.25, 0.75, 0.1679]], "relaxed_in": "r²SCAN", "starting_structure": "a measured one from the Crystallography Open Database"}, "values": {"barrier_eV": 0.4, "path_crosses_the_crystal": "along b", "hops_calculated_in_DFT": [{"between": "Ag1 and Ag2", "length_Å": 2.96, "direction": "along ⟨012⟩", "saddle_above_the_lowest_form_eV": 0.32}, {"between": "Ag2 and Ag2", "length_Å": 3.01, "direction": "along b", "saddle_above_the_lowest_form_eV": 0.4}, {"between": "Ag2 and Ag2", "length_Å": 2.94, "direction": "in the ac plane", "saddle_above_the_lowest_form_eV": 0.44}, {"between": "Ag1 and Ag2", "length_Å": 2.96, "saddle_above_the_lowest_form_eV": 0.44}], "energy_above_the_lowest_form_eV": {"Ag1": 0.0, "Ag2": 0.02}, "neighbours_of_the_moving_atom": {"at_the_limiting_saddle": "2 Sn at 2.69 to 2.77 Å and 6 Ag at 2.77 to 3.15 Å", "nearest_other_atom_there": "Ag at 3.78 Å", "nearest_Sn_there_had_they_not_moved": "2.43 to 2.79 Å", "nearest_Sn_when_it_is_on_its_lattice_site": "4 at 2.97 to 3.04 Å"}, "size_correction_in_the_barrier_eV": 0.01, "by_the_learned_potential_alone": {"barrier_eV": 0.39, "energies_along_the_limiting_hop_without_size_correction_eV": [0.02, 0.14, 0.31, 0.38, 0.32, 0.15, 0.02], "limiting_hop_bows_by_Å": 0.2}}, "ground_state": {"method": "r²SCAN", "program": "dft", "energy_above_hull_meV_per_atom": 19, "magnetic_order": "none"}, "notes_on_the_results": {"notes": ["As the potential relaxes it, without DFT, the vacancy is lowest at Ag1. It is 0.03 eV higher at Ag2.", "For the lowest vacancy, the limiting saddle, the other form and the other saddles, DFT's energy is that of a structure which the potential relaxed and DFT didn't, since DFT's forces on it were already small. Only hops between Ag's own sites were tried, though in an alloy a path through another element's may be lower.", "On the potential's vacancy and saddle, r²SCAN found forces of 0.04 eV/Å (rms), so small that the energy to be gained by relaxing was only estimated.", "By the potential alone, on structures that it relaxed and with its size corrections, joining hops into one network in the ab plane takes 0.05 eV more than its own easiest path.", "Joining hops into one network in all three directions takes 0.55 eV, by a calculation that rests partly on structures which only the potential relaxed.", "In the supercell the potential has 0.38 eV for the saddle that limits its own easiest path, and on the same structures, with no atom moved, a second potential, PET-OMat, has 0.37 eV.", "The search follows a limited number of forms and hops, and can miss a lower path. Of 9 candidate hops, 6 were followed to a saddle."]}, "run_times": {"this_property": ["The learned potential PET-MAD, relaxations and nudged elastic bands for a vacancy's hops (63 atoms, at least 6 paths, minima and saddles relaxed again with 255 atoms): 2.0 min on 16 vCPUs (AMD EPYC).", "The learned potential PET-MAD, finite-difference Hessian to precondition DFT's steps, 6 runs (63 atoms): 33 to 50 s each on 4 vCPUs (AMD EPYC), summing to 4.3 min.", "r²SCAN single point, 6 runs (63 atoms, 45 k-points): 71 s to 2.8 min each on 16 vCPUs, summing to 12 min.", "Together these used 3.9 vCPU-hours."]}}